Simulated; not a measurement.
{"material": "amorphous C₆₁Si₃₃H₆ at 2.788 g/cm³", "nominal_atomic_percent": {"C": 61.0, "H": 6.0, "Si": 33.0}, "how_its_cells_were_made": "Learned potentials (NEPs) cooled 6 melts of about 103 atoms (starting temperature 4000 K) at 8.7 to 8.8 K/ps, at the stated density. Of several coolings of each, the amorphous one of lowest energy was annealed by the learned potential PET-MAD. The amorphous ones were 4 from the NEP fitted to PBEsol. VASP, in r²SCAN+rVV10 without spin, then relaxed each glass's atoms at 0 K. Springs hindered gas molecules from forming while it was hot. The density is an input. So fast a quench leaves far more dangling bonds than a real film has, and the composition may really crystallise or unmix.", "cell": "Number 2 of 4. One cell's values scatter about the glass's.", "atoms_in_the_cell": {"C": 63, "H": 6, "Si": 34}, "structure": {"method": "A learned potential's quench, last relaxed in r²SCAN+rVV10 by our DFT code.", "cubic_cell_side_angstrom": 10.076, "positions_angstrom": {"C": [[3.76, 3.91, 7.76], [3.79, 9.51, 0.73], [2.44, 2.69, 0.11], [1.24, 8.41, 9.67], [5.77, 2.44, 8.8], [8.27, 4.26, 2.84], [9.65, 0.17, 7.95], [5.65, 5.54, 9.55], [2.23, 7.81, 5.38], [1.12, 0.2, 1.37], [4.85, 2.79, 7.71], [9.97, 1.72, 6.01], [7.97, 6.56, 6.07], [5.68, 7.36, 1.37], [7.14, 5.18, 3.47], [0.65, 9.6, 0.28], [8.47, 0.54, 4.37], [5.52, 3.03, 6.25], [0.82, 9.43, 7.43], [5.54, 4.77, 0.82], [9.06, 0.72, 6.66], [5.94, 9.7, 3.06], [9.76, 0.88, 3.97], [1.52, 1.54, 8.09], [5.88, 10.02, 7.69], [5.51, 1.72, 5.37], [0.14, 5.86, 1.18], [3.05, 0.4, 6.53], [3.14, 6.3, 0.17], [8.1, 2.06, 9.39], [9.43, 2.39, 9.06], [1.06, 3.14, 2.27], [0.21, 1.4, 8.58], [10.02, 3.07, 6.1], [7.06, 7.45, 7.03], [0.45, 5.7, 4.23], [5.27, 8.63, 5.29], [8.5, 7.95, 9.92], [1.91, 0.41, 7.39], [4.12, 2.32, 2.33], [8.35, 1.13, 1.69], [3.22, 0.2, 3.81], [6.41, 9.69, 8.88], [5.52, 8.36, 3.83], [6.37, 0.43, 0.08], [1.48, 3.33, 0.84], [5.42, 1.7, 10.02], [1.78, 7.85, 2.48], [1.38, 5.43, 7.04], [3.24, 5.37, 3.02], [3.91, 7.19, 7.8], [5.73, 7.09, 9.93], [8.45, 7.92, 2.97], [0.66, 0.9, 5.04], [7.12, 2.69, 8.6], [8.2, 0.15, 5.75], [1.31, 8.3, 8.31], [0.93, 4.62, 8.21], [7.56, 3.57, 7.53], [2.66, 3.32, 4.94], [5.03, 5.69, 5.46], [7.85, 0.91, 0.23], [6.82, 3.74, 6.4]], "H": [[4.59, 7.99, 3.37], [6.5, 5.23, 8.94], [4.65, 6.0, 4.49], [6.53, 1.34, 5.34], [0.76, 8.2, 2.7], [8.72, 6.03, 6.69]], "Si": [[0.61, 4.68, 9.99], [3.49, 9.15, 5.27], [6.84, 5.21, 5.26], [9.23, 7.19, 4.66], [0.65, 8.89, 5.57], [2.86, 3.57, 3.09], [7.53, 2.63, 2.48], [4.25, 5.93, 1.63], [0.02, 4.73, 2.71], [2.17, 7.06, 7.13], [0.09, 1.43, 2.24], [1.1, 4.42, 5.5], [5.21, 7.17, 6.5], [5.52, 9.27, 1.33], [4.0, 5.53, 8.71], [1.61, 7.02, 0.83], [4.68, 1.09, 6.95], [3.98, 7.89, 9.56], [2.4, 1.43, 4.98], [4.06, 4.16, 5.91], [7.82, 9.79, 2.9], [9.02, 9.59, 9.62], [2.24, 3.19, 8.43], [2.08, 6.61, 3.81], [3.69, 1.38, 0.64], [7.14, 5.21, 1.61], [4.83, 1.12, 3.63], [6.73, 9.15, 6.31], [8.73, 6.97, 1.26], [5.52, 3.0, 1.36], [9.42, 3.7, 7.71], [7.07, 7.88, 8.89], [6.77, 7.13, 2.98], [2.59, 9.48, 2.21]]}}, "density": {"method": "It's an input.", "g_per_cm3": 2.79}, "pressure": {"method": "The static pressure at that density, in r²SCAN+rVV10 by our DFT code.", "known_error": "It was within 1.5 GPa of VASP's in 19 films. It depends on the quench, and isn't a prediction of a deposited film's stress.", "gpa": 2.7}, "thermal_conductivity": {"method": "Calculated by the harmonic theory of Allen and Feldman, in r²SCAN+rVV10 without spin, by our plane-wave PAW DFT code. That relaxed the cell's atoms again at its volume, to 0.003 eV/Å, and found its force constants by perturbation theory, at 500 eV and the k-point (¼, ¼, ¼). They were interpolated to 4×4×4 wavevectors. The long-ranged forces of the Born charges are left out in this cell, where the filled and empty levels at that k-point, which may be a defect's, lie within 0.5 eV, and the levels there are smeared by 0.05 eV. A mode's diffusivity sums its couplings to the others by the heat flux, and we gave that sum's delta function a Gaussian's standard deviation of 2 meV, which is four spacings of the lower half of the modes. The modes have Bose–Einstein statistics, and the structure is frozen at every temperature. Anharmonicity, the long free paths of sound waves, any electrons' heat and a film's interfaces are left out.", "known_error": "It failed its check, and can read far too low. For 17 films of silicon nitride, silicon and carbon at room temperature, it gave a median 0.7 of the measured value, and 0.4 to 1.0 for eight in ten. It told them apart no better than one constant does. Hydrogenated silicon came out at a third of the measured value, and a bulk diamond-like carbon at under a tenth. Three carbon films read 0.8 to 1.5 at room temperature, and 0.4 to 0.9 at 100 K.", "cautions": ["Some of these results are doubtful; see the notes after them."], "at_300_k_w_per_m_k": 1.25, "along_x_y_and_z_at_300_k_w_per_m_k": [1.22, 1.21, 1.32], "by_temperature_w_per_m_k": {"100 K": 0.471, "150 K": 0.771, "200 K": 0.991, "250 K": 1.14, "300 K": 1.25, "400 K": 1.38, "500 K": 1.46, "600 K": 1.5}, "notes_on_the_results": {"cautions": ["In this cell, halving or doubling the Gaussian changes the value at 300 K by 11%.", "In this cell, halving or doubling the Gaussian changes the value at 100 K by 24%."]}}, "notes_on_the_results": {"remarks": ["2 of the 6 melts ended with crystallites or stacked layers, and are left out."]}, "run_times": ["r²SCAN+rVV10 relaxation, perturbation theory and Allen–Feldman sums in our DFT code (103 atoms): 397 s on 16 vCPUs (AMD EPYC)."]}